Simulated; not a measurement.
{"formula": "TiIrSb", "space_group": "F-43m", "property": "infrared spectrum", "method": {"name": "r²SCAN, from the harmonic vibrations at Γ and the Born charges", "program": "dft", "known_error": "In our tests of r²SCAN on 200 measured infrared and Raman lines of 41 crystals, half of the frequencies were within 1.6% and nine in ten within 7%, soft ones worst, but no intensity was compared with a measurement."}, "notes": ["By symmetry, the optical modes are 2T2, seen in both Raman and infrared spectra.", "Only a few kinds of bond are examined in naming a mode's motion, so it may also stretch others.", "The lines are at their harmonic, transverse frequencies. Stability away from Γ wasn't calculated. Intensities are areas, averaged over directions and for a mole of the formula as it's written. A relative one has the largest as 100. Only the main shares of the kinetic energy are given.", "The values leave out spin–orbit coupling.", "The remaining notes are on the crystal's structure and ground state.", "With spin–orbit coupling a gap in r²SCAN is usually too narrow, so it needn't be nearer the real one than the gap without."], "caution": "Some of these results are doubtful; see the notes after them.", "values": {"infrared_active_lines": 2, "strongest_line_cm-1": 229, "its_intensity_km_per_mol": 654, "total_intensity_km_per_mol": 1220, "highest_polar_longitudinal_frequency_cm-1": 264, "lines": [{"frequency_cm-1": 192, "symmetry": "T2", "relative_intensity": 86, "raman_active": true, "kinetic_energy": "Sb 60%, Ir 40%", "motion": "stretches Ir–Sb"}, {"frequency_cm-1": 229, "symmetry": "T2", "relative_intensity": 100, "raman_active": true, "kinetic_energy": "Ti 87%"}]}, "structure": {"cell": {"a": 6.137}, "sites": [["Ti", "4a", 0, 0, 0], ["Ir", "4c", 0.25, 0.25, 0.25], ["Sb", "4b", 0.5, 0.5, 0.5]], "relaxed_in": "r²SCAN", "starting_structure": "a calculated one from the Alexandria database"}, "ground_state": {"method": "r²SCAN", "program": "dft", "energy_above_hull_meV_per_atom": 0, "magnetic_order": "none"}, "notes_on_the_results": {"notes": ["The second strongest line, at 192 cm⁻¹, is 86% as strong as the strongest, so a small error could make them change places.", "The Born charges, as means over directions and each element's atoms, are 3.14 for Ti, −5.58 for Ir and 2.44 for Sb. A flat surface's strongest phonon polariton, at which the permittivity is −1, lies at 262 cm⁻¹.", "The remaining notes are on the crystal's structure and ground state.", "Without spin–orbit coupling, a narrow gap in r²SCAN of a compound of Sb, Te, Hg or Tl can be too wide as well as too narrow."]}, "run_times": {"this_property": ["r²SCAN DFPT Γ-point phonons, permittivity and Born charges with their ground state (3 atoms, 6×6×6 k-mesh, further k-points of its own for the field's response): 12 s on 4 vCPUs (AMD EPYC)."]}}